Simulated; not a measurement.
{"formula": "FeP2", "space_group": "Pnnm", "property": "relaxed structure and formation energy", "method": {"name": "r²SCAN", "program": "dft", "known_error": "On compounds other than oxides and halides in our tests, it missed measured formation enthalpies by 0.06 eV per atom and volumes by 1.6% on average. Its competing phases and elements may have used any of our builds. Put on one zero, their energies agreed within 0.13 meV per atom in nine of ten, but about one magnetic run in fifty ended in another state."}, "notes": ["A learned potential took the relaxation's first steps, and DFT finished it. No distortion of lower symmetry was looked for, except any that an order of spins or orbitals brings, so the crystal may be unstable against one.", "The hull is built from a list of measured and predicted phases of these elements, in the same method. Most of those were relaxed by a learned potential and then loosely by DFT, which in a few left the potential's cell as it was.", "In our tests the cohesive energies of 22 transition metals missed by 0.4 eV per atom on average, and a compound carries its elements' errors in proportion.", "Our list of phases has no other structure of this formula, so none was compared.", "r²SCAN puts the magnetic metals Cr, Fe and Co too low in energy beside many of their compounds, so one that has been made can seem unstable, most of all where that element is among its competing phases. In our tests, the formation energies of CoSb, Co₂P, Zr₂Co, HfCo₂, FeGe, FeSi and Cr₃Si lay about 0.1 to 0.2 eV per atom above measured ones, but those of Pt's alloys with Cr or Fe (CrPt₃, FePt, FePt₃ and Fe₃Pt) lay about as far below."], "caution": "Some of these results are doubtful; see the notes after them.", "structure": {"cell": {"a": 4.928, "b": 5.633, "c": 2.718}, "sites": [["Fe", "2a", 0, 0, 0], ["P", "4g", 0.1713, 0.3692, 0]], "relaxed_in": "r²SCAN", "before_relaxation": {"source": "a calculated one from the Materials Project", "space_group": "Pnnm", "cell": {"a": 4.918, "b": 5.627, "c": 2.715}, "sites": [["Fe", "2a", 0, 0, 0], ["P", "4g", 0.171, 0.3694, 0]]}}, "values": {"formation_energy_eV_per_atom": -0.433, "energy_above_hull_meV_per_atom": 0, "cohesive_energy_eV_per_atom": 4.25, "band_gap_eV": 0.67, "gap_is_direct": false, "least_direct_gap_eV": 0.9, "density_g_per_cm3": 5.19, "volume_Å3_per_atom": 12.57, "magnetic_order": "none", "dimensions_of_bonding": 3, "is_polar": false, "nearest_neighbours_Å": {"Fe–P": 2.24}, "neighbours": {"Fe": "6 P at 2.24 Å and 2 Fe at 2.72 Å [FeP₆ octahedron, angles 75 to 105°]", "P": "3 Fe at 2.24 Å and 1 P at 2.24 Å"}, "lowest_mixture_of_other_formulas": [{"formula": "FeP4", "space_group": "C2/c", "share_of_atoms": 0.556, "formation_energy_eV_per_atom": -0.353, "structure_is_from": "the Materials Project"}, {"formula": "FeP", "space_group": "Pnma", "share_of_atoms": 0.444, "formation_energy_eV_per_atom": -0.45, "structure_is_from": "the Materials Project"}], "energy_above_that_mixture_meV_per_atom": -37}, "measured": ["The measured band gap is 0.37 eV, at an unstated temperature, taken here to be of the form with space group Pnnm (quoted by Wu et al., Journal of Physics: Condensed Matter, 2009).", "A measured gap includes the effects of vibrations and of spin–orbit coupling, which usually narrow it, and an optical one is lower again by the exciton's binding. Where the gap is indirect, a value that isn't said to be direct or indirect may be the lowest direct gap.", "Measured: density 5.12 g/cm³ (X-ray).", "Measured: density 5.107 g/cm³ (loellingite, 298 K).", "Measured: formation enthalpy -42 kcal/mol (298 K).", "Measured: formation enthalpy -46 kcal/mol (298 K)."], "notes_on_the_results": {"notes": ["With a gap as narrow as this crystal's, r²SCAN can put the wrong valley lowest, as it does in Ge.", "Through its 6 P, Fe shares edges with 2 Fe, and corners with 8 Fe (Fe–P–Fe 125°).", "The formation energy is relative to ferromagnetic bcc Fe and black P (measured enthalpies usually start from red P or else from white P, which lies higher).", "The relaxed crystal is itself among the listed phases, one from the Materials Project, and the Materials Project or the COD lists a sample in its space group.", "No moments survive from a start with parallel spins.", "The band gap is indirect, from a point near k = (0, 0.45, 0.22) to a point near k = (0, 0, 0.27). The least direct gap lies at a point near k = (0, 0.25, 0.27). Here k is in the reciprocal axes of the conventional cell.", "At its size, the gap in r²SCAN is typically 20 to 40% too narrow, by our tests, and can be under half the real one."]}, "run_times": {"relaxation_and_ground_state": ["r²SCAN single point, 3 runs (6 atoms): from 7 s (512 k-points) to 10 s (112 k-points, spin-polarised) on 4 vCPUs (AMD EPYC), summing to 26 s.", "r²SCAN relaxation (6 atoms, 270 k-points, 6 steps): 9 s on 4 vCPUs (AMD EPYC).", "r²SCAN single point with band energies, 3 runs (6 atoms, 320 k-points): from 7 s (bands at 22 k-points) to 11 s (bands at 271 k-points) on 4 vCPUs (AMD EPYC), summing to 25 s.", "Together these used 4.0 vCPU-minutes."]}}